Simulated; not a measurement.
{"material": "amorphous SiO₂/largely crystalline HfO₂ with an oxide layer of 75% Po and 25% Ta", "family": "dipole layers between amorphous silica and largely crystalline hafnia", "design": {"dopant": "Po", "codopant": "Ta", "share": 25}, "added_cations_1e14_per_cm2": {"Po": 5.44, "Ta": 1.81}, "method": "Learned potentials made this structure. NEP89 quenched the two films, and PET-MAD relaxed them, and then, with every mass set to 25 u, melted the middle of the stack at 5000 K, held it at 3200 K for 4.5 ps, cooled it to 1400 K in 9 ps and then to 100 K, and relaxed it. r²SCAN at 500 eV (PAW, Γ point, dipole correction) then relaxed it for up to 12 steps, towards 0.12 eV/Å. Atoms tagged 0 stayed where the potentials put them, and those tagged 2 moved as one body. The undoped stacks' and crystalline oxides' values were calculated beforehand in the DFT code, with the same PAW files. A threshold shift is the vacuum step of a blank, which is the same stack with a layer of HfO₂, less this stack's.", "check_against_measurements": "This method missed its check: for six elements, differences between mean shifts were 0.32 V off, where 0.25 was allowed and predicting no change gives 0.44. That supports a large change's direction, and not its size. The other quantities are unchecked. No measured shift was compared for Po.", "limits": "There is no silicon channel, gate metal or fixed charge, and the layer was put at the interface by hand. The potentials have no explicit long-range electrostatics. PET-MAD's energies favour large dipoles more than r²SCAN's do, so it probably exaggerates differences between layers. The slab's free faces can set its gap. The melt's height is fixed by an assumed volume for each oxide, which the added thickness mostly repeats.", "note": "This is one small glass. Its step scatters from glass to glass by 0.6 to 1.2 V, depending on the layer, so only the mean of many is a prediction. A state's shares are as the DFT code divides it among the atoms, and another division would give other shares.", "zero_of_the_shifts": "The blank only adds HfO₂ to HfO₂, which should shift nothing, yet its vacuum step lies 0.26 ± 0.05 V from that of the stack with no layer, for an unknown cause. So the zero of these shifts is unsure by about that much, and those from the blank were mostly more negative than the measured ones.", "threshold_shift_of_all_cells_V": {"mean": -0.857, "standard_error": 0.063, "cells": 126, "mean_from_the_stack_with_no_layer": -0.587}, "r2SCAN": {"vacuum_step_hafnia_less_silica_eV": -0.762, "slab_gap_eV": 3.578, "highest_filled_state_shares": {"O": 0.95, "Si": 0.0, "Hf": 0.04, "Po": 0.0, "Ta": 0.0}, "lowest_empty_state_shares": {"O": 0.45, "Si": 0.01, "Hf": 0.03, "Po": 0.44, "Ta": 0.07}, "threshold_shift_V": -0.653, "largest_force_left_eV_per_angstrom": 0.053, "dopants": {"Po": {"effective_coordination_number": 3.65, "oxygen_bond_angstrom": 2.07, "share_of_its_oxygens_on_Si": 0.4, "share_of_its_oxygens_on_Hf": 0.25}, "Ta": {"effective_coordination_number": 5.31, "oxygen_bond_angstrom": 1.965, "share_of_its_oxygens_on_Si": 0.17, "share_of_its_oxygens_on_Hf": 0.58}}, "Si_O_Si_bridges": 43, "oxygens_on_one_Si": 10, "O_O_bonds": 0}, "structure_from_the_learned_potentials": {"cell_angstrom": [10.5, 10.5, 30.0], "elements": "O O O O O Si Si O Si Si Si O Si Si O O O Si O Si Si O O Si Si Si O O O O O Si O O O O O O O O Si O O O Si O O O O O O O O Si O O O Si Si O Si Si Si O Si O Si O O O O O Hf O O O Hf O Hf O O O O O O O Hf O O O Hf Hf O O O O Hf O O O O O O Hf Hf O Hf O Hf O O Hf O O Hf Hf O O Hf O Hf O Hf O Hf O Hf O O Hf O Hf O O Hf O O O O O O O Hf Hf O O O Po O O O O O Po O O O Po O Po O Po O Po Ta O O O Ta", "tags": "1010110000001111001011010011000100110011101000010101110010110100101101102112222212121122122122212121111111122221112221122112111222121212212112111111111111111111111111111", "positions_angstrom": [[9.697, 7.382, 10.46], [6.463, 9.793, 5.42], [8.324, 6.164, 12.344], [7.145, 3.904, 5.801], [2.939, 6.323, 12.864], [9.333, 0.794, 9.175], [5.062, 9.721, 6.258], [4.737, 3.018, 6.344], [2.286, 0.317, 6.338], [1.471, 7.931, 7.607], [6.609, 5.971, 8.693], [3.157, 4.156, 8.074], [1.988, 5.338, 12.04], [9.58, 6.029, 11.33], [9.929, 10.009, 9.937], [9.661, 3.996, 14.82], [5.326, 6.929, 8.319], [5.747, 4.28, 6.536], [1.283, 8.205, 9.207], [3.699, 2.698, 7.534], [0.222, 8.647, 10.357], [4.513, 3.235, 13.854], [3.79, 0.089, 5.702], [2.926, 3.376, 14.08], [8.681, 3.822, 6.369], [6.807, 9.943, 8.688], [5.045, 2.766, 11.323], [3.816, 8.617, 11.471], [4.597, 8.189, 6.148], [6.177, 4.528, 8.087], [0.676, 4.201, 8.713], [4.058, 2.025, 10.291], [8.748, 3.639, 7.989], [8.982, 10.395, 5.481], [0.431, 5.795, 12.211], [6.826, 5.858, 10.253], [1.889, 9.407, 7.05], [8.011, 6.479, 7.973], [9.762, 2.186, 9.91], [7.704, 0.722, 9.16], [2.166, 4.097, 9.368], [4.516, 2.015, 8.753], [6.072, 4.81, 12.576], [9.978, 0.842, 7.697], [9.97, 1.032, 6.081], [5.452, 10.163, 7.797], [8.366, 7.775, 5.658], [2.557, 2.715, 10.19], [2.732, 6.909, 7.355], [0.842, 8.904, 11.826], [0.962, 0.732, 5.474], [5.882, 7.331, 12.154], [2.549, 4.45, 15.236], [6.708, 10.019, 13.791], [9.45, 2.54, 5.722], [2.49, 1.681, 7.211], [6.685, 8.493, 14.376], [7.912, 9.303, 5.999], [4.979, 9.712, 11.109], [6.16, 9.331, 10.053], [9.066, 6.73, 6.713], [6.763, 6.05, 11.857], [4.341, 6.862, 7.009], [4.889, 5.607, 6.104], [5.702, 3.255, 12.75], [9.337, 5.275, 6.031], [9.734, 3.684, 9.261], [4.014, 0.461, 10.702], [0.046, 7.358, 7.043], [2.338, 5.287, 10.453], [9.322, 4.706, 10.43], [7.828, 9.237, 7.633], [9.627, 9.419, 23.04], [1.578, 5.904, 20.617], [9.353, 2.426, 20.87], [0.24, 0.67, 22.76], [6.959, 7.669, 24.131], [5.807, 2.419, 24.57], [4.368, 2.418, 23.05], [2.999, 9.411, 24.513], [9.383, 9.411, 20.915], [0.555, 5.92, 24.576], [0.955, 5.631, 16.986], [5.808, 5.923, 24.57], [2.327, 1.911, 14.434], [6.862, 2.395, 20.557], [6.96, 4.17, 24.136], [2.998, 5.914, 24.524], [1.578, 9.462, 20.747], [0.241, 4.168, 22.764], [9.625, 2.42, 23.043], [2.723, 7.689, 20.445], [2.962, 0.668, 22.565], [5.488, 4.168, 22.754], [2.999, 2.41, 24.529], [0.406, 2.292, 17.01], [9.626, 5.92, 23.039], [1.559, 2.353, 20.501], [0.556, 2.417, 24.58], [4.023, 4.046, 18.957], [4.092, 2.418, 20.914], [4.267, 0.644, 19.018], [9.415, 7.693, 18.956], [5.448, 2.437, 19.078], [0.184, 5.99, 19.122], [6.875, 9.378, 20.583], [0.17, 9.387, 19.318], [5.489, 7.666, 22.745], [4.37, 5.916, 23.05], [2.965, 7.656, 22.564], [8.246, 2.423, 24.508], [7.986, 7.617, 20.402], [2.708, 9.359, 14.006], [4.104, 5.845, 20.866], [1.708, 7.665, 24.149], [1.706, 4.164, 24.156], [8.215, 4.169, 22.551], [5.805, 2.19, 17.096], [5.298, 5.887, 19.166], [8.215, 0.674, 22.551], [6.956, 0.67, 24.133], [9.379, 5.929, 20.849], [2.814, 0.655, 20.412], [8.247, 9.42, 24.501], [2.725, 4.099, 20.508], [1.541, 0.445, 18.656], [8.052, 0.674, 20.42], [2.963, 4.157, 22.572], [0.557, 9.417, 24.577], [4.372, 9.416, 23.042], [4.176, 7.72, 19.076], [1.708, 0.666, 24.151], [0.206, 0.324, 14.355], [0.243, 7.67, 22.755], [7.975, 4.197, 20.38], [5.808, 9.419, 24.563], [8.247, 5.923, 24.503], [6.654, 7.532, 18.712], [8.218, 7.667, 22.548], [3.126, 2.607, 17.051], [6.823, 5.949, 20.667], [5.486, 0.67, 22.748], [0.093, 2.439, 19.075], [5.4, 9.385, 19.177], [8.798, 6.515, 16.243], [6.037, 0.444, 14.934], [9.466, 4.181, 18.948], [8.912, 1.882, 13.995], [1.529, 4.21, 18.785], [5.642, 10.051, 12.551], [4.091, 5.744, 17.254], [1.379, 7.741, 18.876], [6.821, 0.618, 18.747], [1.579, 0.071, 12.903], [9.521, 0.654, 19.005], [8.173, 0.024, 13.359], [4.096, 9.441, 20.924], [1.883, 1.105, 16.469], [7.011, 2.45, 13.177], [7.095, 7.916, 16.426], [6.549, 4.254, 18.866], [10.336, 5.789, 15.189], [8.186, 9.542, 16.679], [4.203, 7.843, 13.322], [2.725, 4.522, 17.175], [8.308, 1.602, 15.869], [5.641, 9.502, 17.102], [2.169, 3.878, 12.719], [6.788, 0.68, 16.669]]}, "structure_after_r2SCAN": {"cell_angstrom": [10.5, 10.5, 30.0], "elements": "O O O O O Si Si O Si Si Si O Si Si O O O Si O Si Si O O Si Si Si O O O O O Si O O O O O O O O Si O O O Si O O O O O O O O Si O O O Si Si O Si Si Si O Si O Si O O O O O Hf O O O Hf O Hf O O O O O O O Hf O O O Hf Hf O O O O Hf O O O O O O Hf Hf O Hf O Hf O O Hf O O Hf Hf O O Hf O Hf O Hf O Hf O Hf O O Hf O Hf O O Hf O O O O O O O Hf Hf O O O Po O O O O O Po O O O Po O Po O Po O Po Ta O O O Ta", "tags": "1010110000001111001011010011000100110011101000010101110010110100101101102112222212121122122122212121111111122221112221122112111222121212212112111111111111111111111111111", "positions_angstrom": [[9.675, 7.371, 10.466], [6.463, 9.793, 5.42], [8.29, 6.134, 12.344], [7.145, 3.904, 5.801], [2.859, 6.287, 12.896], [9.331, 0.789, 9.174], [5.062, 9.721, 6.258], [4.737, 3.018, 6.344], [2.286, 0.317, 6.338], [1.471, 7.931, 7.607], [6.609, 5.971, 8.693], [3.157, 4.156, 8.074], [1.945, 5.286, 12.049], [9.542, 6.012, 11.323], [9.905, 9.993, 9.929], [9.559, 3.906, 14.768], [5.326, 6.929, 8.319], [5.747, 4.28, 6.536], [1.266, 8.202, 9.203], [3.699, 2.698, 7.534], [0.203, 8.634, 10.357], [4.44, 3.202, 13.848], [3.79, 0.089, 5.702], [2.842, 3.267, 14.068], [8.681, 3.822, 6.369], [6.807, 9.943, 8.688], [5.01, 2.743, 11.326], [3.777, 8.556, 11.381], [4.597, 8.189, 6.148], [6.177, 4.528, 8.087], [0.676, 4.201, 8.713], [4.037, 2.004, 10.283], [8.748, 3.639, 7.989], [8.982, 10.395, 5.481], [0.387, 5.746, 12.202], [6.812, 5.84, 10.251], [1.889, 9.407, 7.05], [8.011, 6.479, 7.973], [9.769, 2.178, 9.91], [7.699, 0.728, 9.151], [2.163, 4.085, 9.365], [4.516, 2.015, 8.753], [6.025, 4.782, 12.573], [9.978, 0.842, 7.697], [9.97, 1.032, 6.081], [5.452, 10.163, 7.797], [8.366, 7.775, 5.658], [2.536, 2.687, 10.168], [2.732, 6.909, 7.355], [0.827, 8.902, 11.815], [0.962, 0.732, 5.474], [5.839, 7.293, 12.147], [2.411, 4.3, 15.242], [6.578, 9.914, 13.826], [9.45, 2.54, 5.722], [2.49, 1.681, 7.211], [6.515, 8.397, 14.422], [7.912, 9.303, 5.999], [4.934, 9.671, 11.079], [6.155, 9.337, 10.051], [9.066, 6.73, 6.713], [6.728, 6.021, 11.856], [4.341, 6.862, 7.009], [4.889, 5.607, 6.104], [5.644, 3.231, 12.764], [9.337, 5.275, 6.031], [9.734, 3.675, 9.258], [3.991, 0.442, 10.69], [0.046, 7.358, 7.043], [2.334, 5.256, 10.469], [9.292, 4.702, 10.406], [7.828, 9.237, 7.633], [9.422, 9.218, 23.032], [1.368, 5.701, 20.637], [9.157, 2.244, 20.845], [0.035, 0.468, 22.753], [6.754, 7.468, 24.124], [5.602, 2.218, 24.563], [4.163, 2.216, 23.043], [2.794, 9.21, 24.505], [9.179, 9.204, 20.89], [0.35, 5.718, 24.569], [0.773, 5.458, 16.964], [5.603, 5.721, 24.563], [2.285, 1.782, 14.385], [6.66, 2.199, 20.598], [6.754, 3.969, 24.129], [2.793, 5.713, 24.517], [1.364, 9.27, 20.724], [0.036, 3.966, 22.756], [9.419, 2.218, 23.035], [2.522, 7.492, 20.449], [2.757, 0.466, 22.558], [5.283, 3.966, 22.747], [2.794, 2.208, 24.522], [0.204, 2.079, 16.973], [9.421, 5.718, 23.032], [1.356, 2.137, 20.434], [0.35, 2.215, 24.572], [3.808, 3.871, 18.949], [3.883, 2.222, 20.895], [4.055, 0.445, 19.009], [9.205, 7.489, 18.925], [5.236, 2.243, 19.133], [-0.016, 5.789, 19.149], [6.669, 9.186, 20.566], [-0.035, 9.18, 19.293], [5.284, 7.464, 22.737], [4.165, 5.714, 23.042], [2.76, 7.454, 22.557], [8.041, 2.222, 24.501], [7.786, 7.429, 20.399], [2.667, 9.325, 13.964], [3.895, 5.646, 20.852], [1.502, 7.463, 24.142], [1.501, 3.963, 24.148], [8.01, 3.968, 22.544], [5.546, 2.018, 17.123], [5.1, 5.696, 19.175], [8.01, 0.472, 22.544], [6.751, 0.469, 24.126], [9.171, 5.732, 20.833], [2.604, 0.444, 20.404], [8.041, 9.219, 24.493], [2.514, 3.906, 20.508], [1.37, 0.188, 18.566], [7.864, 0.483, 20.428], [2.758, 3.956, 22.564], [0.351, 9.216, 24.57], [4.167, 9.214, 23.035], [3.981, 7.529, 19.078], [1.503, 0.464, 24.144], [0.146, 0.227, 14.339], [0.038, 7.469, 22.748], [7.769, 4.001, 20.39], [5.603, 9.218, 24.556], [8.042, 5.722, 24.496], [6.465, 7.348, 18.682], [8.012, 7.466, 22.541], [2.901, 2.44, 17.079], [6.615, 5.769, 20.66], [5.281, 0.468, 22.741], [-0.132, 2.269, 19.05], [5.191, 9.193, 19.176], [8.693, 6.496, 16.066], [5.874, 0.352, 14.934], [9.244, 3.993, 18.929], [8.75, 1.782, 14.128], [1.312, 4.037, 18.781], [5.543, 9.96, 12.557], [3.916, 5.58, 17.255], [1.182, 7.523, 18.884], [6.618, 0.464, 18.768], [1.53, 0.059, 12.919], [9.337, 0.467, 19.008], [8.047, -0.064, 13.442], [3.888, 9.242, 20.906], [1.716, 0.929, 16.486], [6.953, 2.433, 13.206], [6.975, 7.789, 16.452], [6.337, 4.043, 18.893], [10.255, 5.677, 15.164], [8.03, 9.423, 16.73], [4.13, 7.822, 13.244], [2.551, 4.36, 17.188], [8.093, 1.509, 15.974], [5.451, 9.346, 17.094], [2.104, 3.814, 12.708], [6.561, 0.544, 16.71]]}, "run_times": ["melt and quench of 2 cells with the learned potential PET-MAD, 64 runs (169 atoms): 2,143 to 4,948 s each on 4 vCPUs (AMD EPYC, Intel Xeon).", "r²SCAN relaxation, 128 runs (169 atoms): 543 to 2,041 s each on 16 vCPUs (AMD EPYC, Intel Xeon).", "HSE06 single point, 4 runs (169 atoms): 779 to 1,603 s each on 16 vCPUs (AMD EPYC)."]}